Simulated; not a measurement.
{"formula": "RuInSn", "space_group": "P4/nmm", "property": "Bader charges", "method": {"name": "r²SCAN, with Bader's analysis of the density", "program": "our DFT code", "known_error": "In our tests on over 100 crystals, our DFT code's and VASP's mean charges of an element differed by 0.01 e in the median, and by about 0.3 e at most, in perchlorates, where our DFT code's match a calculation with all the electrons."}, "notes": ["A Bader charge is not an oxidation state: in a salt it's usually smaller, and in an alloy it also counts how the atoms share the space.", "Our own script averages the atoms' charges, and gives any maximum of the density on a bond between two like atoms of a non-metal or metalloid to those atoms.", "Electrons between the atoms, as in an electride, count as an atom's unless the density has a maximum there.", "The values leave out spin–orbit coupling."], "structure": {"origin_choice": 2, "cell": {"a": 4.474, "c": 6.12}, "sites": [["Ru", "2a", 0.75, 0.25, 0], ["In", "2c", 0.25, 0.25, 0.2755], ["Sn", "2c", 0.25, 0.25, 0.7452]], "relaxed_in": "r²SCAN", "starting_structure": "a calculated one from the Alexandria database"}, "values": {"mean_charges_e": {"Ru": -0.7, "In": 0.45, "Sn": 0.25}, "mean_basin_volumes_Å3": {"Ru": 18.8, "In": 20.2, "Sn": 22.3}}, "ground_state": {"method": "r²SCAN", "program": "our DFT code", "energy_above_hull_meV_per_atom": 36, "magnetic_order": "none"}, "run_times": {"this_property": ["Our DFT code, r²SCAN single point with Bader charges (6 atoms, 720 k-points): 17 s on 4 vCPUs (AMD EPYC)."]}}